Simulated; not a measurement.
{"formula": "DyP5", "space_group": "P2_1/m", "property": "surface energy and band edges", "of": {"face": "(0 1 0)", "termination": "half a plane of DyP, with P at 1.48 Å beneath it as cut"}, "method": {"name": "r²SCAN on a slab, with HSE06 for the band edges that are marked so", "program": "our DFT code", "known_error": "In our tests on ten faces, ionisation energies were on average 0.4 eV off in HSE06 and 0.8 in r²SCAN, and up to 1.1 and 1.7 too low (MgO), and seven faces' affinities 0.3 and 0.4 eV off on average, and up to 0.9 and 1.2; the surface energy is untested."}, "notes": ["The cut leaves half of one plane on each side, and a face that ends in a whole plane can have very different values.", "The cut breaks 11.6 Dy–P (2.93 to 3.00 Å) and 3.9 P–P (2.20 Å) bonds per nm², for the two new faces together.", "The band edges leave out the 4f levels of Dy, which may really lie in the gap and set the ionisation energy or the affinity.", "The slab is bare and stoichiometric. A learned potential (PET-OMat) chose its cut and starting positions, from which r²SCAN relaxed it, with its middle held. A reconstruction may have been missed.", "The remaining notes are on the crystal's structure and ground state.", "Dy is calculated as trivalent, with its 4f electrons held in the core, so their moment and levels are left out. Its PAW file is pslibrary's, regenerated with an added f projector that was set by agreement with VASP."], "caution": "Some of these results are doubtful; see the notes after them.", "values": {"surface_energy_J_per_m2": 0.96, "ionisation_energy_eV": 4.8, "electron_affinity_eV": 4.5, "ionisation_energy_hse06_eV": 5.08, "electron_affinity_hse06_eV": 4.43, "gap_at_face_eV": 0.3, "tensile_surface_stress_averaged_over_directions_N_per_m": 1.1, "outer_atoms_move_out_from_slab_middle_A": {"Dy": -0.57, "P": 0.23}}, "structure": {"cell": {"a": 4.958, "b": 9.404, "c": 5.356, "beta": 102.34}, "sites": [["Dy", "2e", 0.0034, 0.25, 0.3476], ["P", "2e", 0.2795, 0.25, 0.8942], ["P", "4f", 0.2875, 0.529, 0.4035], ["P", "4f", 0.3845, 0.5921, 0.045]], "relaxed_in": "r²SCAN", "starting_structure": "a calculated one from the Materials Project", "slab": {"atoms": 72, "thickness_A": 28.2, "surface_cell": {"a": 5.36, "b": 9.92, "gamma": 77.7}}}, "ground_state": {"method": "r²SCAN", "program": "our DFT code", "energy_above_hull_meV_per_atom": 0, "magnetic_order_without_4f_moments": "none"}, "notes_on_the_results": {"notes": ["Relaxing moves Dy atoms by up to 1.2 Å, so the values are of a face that has rearranged, and may no longer end as it was cut.", "Another cut of this face gives 0.97 J/m², as the mean of its two sides.", "The remaining notes are on the crystal's structure and ground state.", "In r²SCAN, a gap as narrow as this crystal's is often half the real one, or less."]}, "run_times": {"this_property": ["The learned potential PET-OMat, first guess at the structure, which DFT may not use (12 atoms): 10 s on 4 vCPUs (AMD EPYC).", "The learned potential PET-OMat, screening and relaxations of candidate slabs, 4 runs (at most 128 atoms): from 1.9 min (1 face) to 6.2 min (14 faces) on 16 vCPUs (AMD EPYC), summing to 12 min.", "Our DFT code, r²SCAN relaxation in a fixed cell, 11 runs (cell with vacuum): from 22 s (36 atoms, 12 k-points, 5 steps) to 74 s (72 atoms, 15 k-points, 8 steps) on 16 vCPUs (AMD EPYC), summing to 8.8 min.", "Our DFT code, r²SCAN single point, 16 runs: from 11 s (24 atoms, 72 k-points) to 65 s (60 atoms, 54 k-points, cell with vacuum) on 16 vCPUs (AMD EPYC), summing to 7.3 min.", "Our DFT code, r²SCAN single point, 5 runs: from 13 s (12 atoms, 135 k-points) to 30 s (36 atoms, 6 k-points, cell with vacuum) on 4 vCPUs (AMD EPYC), summing to 1.7 min.", "Our DFT code, r²SCAN single point with band energies, 4 runs (cell with vacuum): from 43 s (60 atoms, 15 k-points, bands at 14 k-points) to 97 s (72 atoms, 18 k-points, bands at 22 k-points) on 16 vCPUs (AMD EPYC), summing to 4.4 min.", "Our DFT code, r²SCAN single point with band energies, 2 runs (12 atoms, bands at 1 k-point): 11 s (72 k-points) and 12 s (90 k-points) on 4 vCPUs (AMD EPYC).", "Our DFT code, HSE06 single point with band energies (12 atoms, 72 k-points, bands at 2 k-points): 2.3 min on 16 vCPUs (AMD EPYC).", "Our DFT code, HSE06 single point, 5 runs (cell with vacuum): from 5.0 min (24 atoms, 12 k-points) to 1.9 h (60 atoms, 4 k-points) on 16 vCPUs (AMD EPYC), summing to 3.0 h.", "Together these used 58 vCPU-hours.", "These runs were for 5 cuts of its faces together."]}}